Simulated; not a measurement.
{"formula": "Te2O5", "space_group": "P2_1", "property": "point defect", "of": {"defect": "Te vacancy", "site": ["Te", "2a", 0.1378, 0, 0.3785]}, "method": {"name": "r²SCAN supercell at one k-point, searched from several starting structures in PBEsol, corrected for its size, and set against HSE06's band edges", "program": "VASP 6.6.1, with our DFT code for the band edges and the permittivity, and pydefect 0.10.1 for the correction", "known_error": "Seven anion vacancies' levels were 0.6 eV from measured ones on average; formation energies were 0.5 eV off for Schottky and Frenkel pairs, nearly all in halides, and a like calculation of neutral oxygen vacancies was 0.8 eV off."}, "notes": ["Charges from +2 to −2 were calculated, in a supercell of 56 atoms whose images lie 9.5 Å apart. There, at one mean-value k-point, away from Γ, VASP relaxed 18 defect structures with PBEsol, and then, with r²SCAN, the best at each charge that the defect held. A relaxation stops, often at its first step in the second functional, once it is predicted to gain under 4 meV more in the first or 8 meV in the second, and that gain is counted. One that runs out of steps may have up to 50 meV left. The size correction (after Kumagai and Oba) uses a static permittivity of 8.6 to 18.9 by axis.", "The remaining notes are on the crystal's structure and ground state.", "The gap in r²SCAN is typically 20 to 30% too narrow, by our tests."], "caution": "Some of these results are doubtful; see the notes after them.", "values": {"host_band_gap_eV": 3.17, "stable_charges": [2, 1, 0, -2], "further_charges_may_be_stable": true, "transition_levels": [{"charges": "+2/+1", "above_valence_band_eV": 1.5, "below_conduction_band_eV": 1.67}, {"charges": "+1/0", "above_valence_band_eV": 1.72, "below_conduction_band_eV": 1.45}, {"charges": "0/-2", "above_valence_band_eV": 2.08, "below_conduction_band_eV": 1.08}], "formation_energy_with_fermi_level_at_valence_band_top_eV": {"+2": 1.94, "+1": 3.43, "0": 5.15, "-1": 7.39, "-2": 9.31}, "formation_energy_with_fermi_level_in_mid_gap_eV": 5.02, "growth_for_these_energies": {"chemical_potentials_from_elements_at_0_K_eV": {"Te": -2.0}, "in_equilibrium_with": ["solid Te₄O₉ from the Materials Project"]}, "unpaired_electrons": {"+2": 2, "+1": 1, "0": 0, "-2": 0}}, "structure": {"cell": {"a": 5.411, "b": 4.73, "c": 8.029, "beta": 103.83}, "sites": [["Te", "2a", 0.1378, 0, 0.3785], ["Te", "2a", 0.2562, 0.3866, 0.0106], ["O", "2a", 0.0336, 0.6477, 0.0966], ["O", "2a", 0.1223, 0.3467, 0.4885], ["O", "2a", 0.1676, 0.5798, 0.7932], ["O", "2a", 0.333, 0.2078, 0.2238], ["O", "2a", 0.4692, 0.1464, 0.9085]], "relaxed_in": "r²SCAN", "starting_structure": "a measured one from the Crystallography Open Database"}, "ground_state": {"method": "r²SCAN", "program": "our DFT code", "energy_above_hull_meV_per_atom": 0, "magnetic_order": "none"}, "notes_on_the_results": {"notes": ["Aligned by the mean electrostatic potential, HSE06's valence-band top lies 0.56 eV below r²SCAN's, and its conduction-band bottom 0.25 eV above r²SCAN's, whose gap is 2.36 eV with the supercell's settings. These values leave out spin–orbit coupling, which hardly changes the ground state's gap. Unless it is said below, a deep level stays put while those edges move, so its depth changes by that edge's shift.", "The level (0/−2) takes more than one electron at once (negative U), and there the charge −1 lies 0.16 eV higher.", "At a charge of 0, one O atom nearby moves 1.5 Å, and then has 1 O at 1.43 Å, while 2 other O atoms move 0.8 Å. At a charge of +1, with one unpaired electron and 94% of the atoms' spin on two O, one O atom nearby moves 1.8 Å, and then has 1 O at 1.31 Å. At a charge of +2, with two unpaired electrons and 97% of the atoms' spin on two O, one O atom nearby moves 1.7 Å, and then has 1 O at 1.23 Å. At a charge of −2, its 4 nearest O (at first 1.87 to 2.09 Å away) move by up to 0.6 Å outwards and 0.3 Å inwards.", "By these energies the crystal can't form from O₂ at 1000 K and 1 bar (−1.10 eV for O), so the growth that needs the least of that gas is taken, whether or not it is the best.", "At a charge of +2 the defect can capture an electron from the conduction-band bottom, which frees 1.67 eV. Its luminescence isn't settled, since with the atoms held the charge of +1 didn't stay on the defect, so these numbers are only for information. The atoms then move, by 5.9 amu^½ Å in mass-weighted distance, and give 1.26 eV to phonons, so the emission peaks at 0.42 eV. Of that relaxation, 0.19 eV is the correction for the cell's size, mostly for the ions' polarisation beyond it. The motion and its forces are only those within the cell. By the forces that set off that motion, the phonons' mean energy is 20 meV, and so the Huang–Rhys factor is 64. That makes the band 0.37 eV wide at half its height in the cold, and 0.61 eV at 300 K. The two states' parabolas cross 0.03 eV up, which is the classical barrier to capture without light. Any error in HSE06's gap passes into these energies.", "It didn't settle on every site, so a lower one may have been missed.", "A separate search, for the crystal's doping limits or its neutral vacancies, which our DFT code relaxed from a learned potential's guesses, found this defect lower, with a formation energy at the valence-band top of 1.40 eV at a charge of +3, 4.61 eV at 0, 11.94 eV at −3 and 14.48 eV at −4, though perhaps on another site. So a stable charge or a level may be missing or wrong here.", "The size correction reaches 1.5 eV, so the energy at a charge of −2 is less sure. The charge +1 is stable by only 0.11 eV, which is within this method's error, so it may not be stable at all. Each charge's spin was chosen in PBEsol, at a k-point that splits degenerate levels, so a higher one may be the true one. Only the nearest neighbours are listed, so longer bonds may be left out. HSE06 often makes so wide a gap too narrow, by a few tenths of an eV or, in the widest, by over 2 eV, so levels may lie further from one edge or both than is given, and one just inside the true gap may be missed. The edges' error also passes into the formation energies of charged states, and of those with a shallow or localised carrier."]}, "run_times": {"this_property": ["Our DFT code, r²SCAN single point (14 atoms, 48 k-points): 6 s on 4 vCPUs (AMD EPYC).", "Our DFT code, HSE06 single point with band energies (14 atoms, 48 k-points, bands at 2 k-points): 53 s on 16 vCPUs (AMD EPYC).", "Our DFT code, r²SCAN single point with band energies (14 atoms, 90 k-points, bands at 4 k-points): 9 s on 4 vCPUs (AMD EPYC).", "Our DFT code, r²SCAN DFPT Γ-point phonons, permittivity and Born charges with their ground state (14 atoms, 80 k-points, 80-point k-mesh for the density and further k-points of its own for the field's response): 26 s on 16 vCPUs (AMD EPYC).", "pydefect, finite-size charge corrections, 19 runs: 1 to 3 s each on 4 vCPUs (AMD EPYC), summing to 41 s.", "Its runs, timed or not, include those on the perfect crystal, and any on an element, but not those behind its hull of competing phases."]}}